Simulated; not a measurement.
{"formula": "Pb2CdPuO6", "space_group": "C2/m", "property": "orbital make-up of the electronic states", "method": {"name": "r²SCAN+U (U = 1 eV on Pu), with Löwdin's projections of the states", "program": "dft", "known_error": "We haven't tested it with a U on an f shell, and without a U another choice of orbitals often changes a share by 10 to 60% of itself, and typically moves a centre by 0.1 eV, or by 0.3 for an early metal's d and 0.7 for a metal's p."}, "notes": ["The DFT code projects the states on free atoms' orbitals, made orthogonal by Löwdin's method, and our own script averages over energy, so counts and shares are approximate.", "A shell's centre is the mean energy of the middle 80% of its filled states, over all its element's atoms, and its marks are the means around their 10% and 90% points. Its count includes its share of the bonds, so a formally empty shell has one too.", "What a shell has below the lowest energy that is counted, as in the 2s bands of N, O and F, is left out, so its count can be short.", "In our tests against measurement (in arXiv:1505.05245 and arXiv:2007.11150), r²SCAN put the d states of Zn and Cd 1.6 to 3.2 eV too high.", "Energies are from the valence-band top, and states are counted down to −12 eV, or −17 for Pb 6s and Cd 4d. A shell may have gaps between its marks, so its centre is a mean and needn't be a level. Weight in a distant band can pull a mark far out, and the centre too.", "The U lowers the filled states of the shell that it acts on and raises the empty ones, so these figures depend on its size.", "In reality the 5f states of Pu are much changed by spin–orbit coupling and by correlation, which are left out, so their figures are only a rough guide.", "The shares of the highest filled and the lowest empty state are means over any states that are degenerate with them. Those within 0.3 eV can differ, since a flatter band nearby can outweigh that state.", "The rest of the states lies in shells that aren't named, such as most elements' outer s, or in no orbital, as between the atoms. Most metals' empty p shells aren't projected on, so their neighbours' counts and shares take in part of that weight.", "The d shell of Pu is wide enough to take in part of the neighbours' states, so its weight in the filled states can be too high.", "These states are calculated without spin–orbit coupling, which would split Pb 6p.", "The remaining notes are on the crystal's structure and ground state.", "r²SCAN+U can choose the wrong magnetic order, or give one to a crystal that really has none."], "caution": "The crystal's structure or ground state is in some doubt; see the notes after the results.", "structure": {"cell": {"a": 10.529, "b": 5.915, "c": 6.249, "beta": 126.89}, "sites": [["Pb", "4i", 0.2526, 0, 0.6961], ["Cd", "2a", 0, 0, 0], ["Pu", "2d", 0, 0.5, 0.5], ["O", "4i", 0.2873, 0, 0.2014], ["O", "8j", 0.071, 0.2494, 0.3292]], "relaxed_in": "r²SCAN+U (U = 1 eV on Pu)", "starting_structure": "a calculated one from the Alexandria database"}, "values": {"filled_shells": {"Pb 6s": {"electrons_per_atom": 1.8, "centre_eV": -5.38, "lower_mark_eV": -7.5, "upper_mark_eV": -0.5}, "Pb 6p": {"electrons_per_atom": 0.9, "centre_eV": -2.64, "lower_mark_eV": -4.5, "upper_mark_eV": -0.5}, "Cd 4d": {"electrons_per_atom": 9.9, "centre_eV": -6.76, "lower_mark_eV": -7.1, "upper_mark_eV": -5.4}, "Pu 6d": {"electrons_per_atom": 1.7, "centre_eV": -4.13, "lower_mark_eV": -7.1, "upper_mark_eV": -2.0}, "Pu 5f": {"electrons_per_atom": 4.7, "centre_eV": -1.89, "lower_mark_eV": -3.5, "upper_mark_eV": -0.3}, "O 2p": {"electrons_per_atom": 4.7, "centre_eV": -2.41, "lower_mark_eV": -4.8, "upper_mark_eV": -0.7}}, "shares_within_0.3_eV_of_the_valence_band_top_percent": {"O 2p": 52, "Pu 5f": 28, "Pb 6s": 10, "Pb 6p": 6, "Cd 4d": 1, "Pu 6d": 1, "the rest": 3}, "shares_within_0.3_eV_of_the_conduction_band_bottom_percent": {"Pu 5f": 79, "O 2p": 15, "Pb 6p": 2, "the rest": 3}, "shares_of_the_highest_filled_state_percent": {"O 2p": 52, "Pu 5f": 30, "Pb 6s": 8, "Pb 6p": 7, "the rest": 2}, "shares_of_the_lowest_empty_state_percent": {"Pu 5f": 80, "O 2p": 13, "Pb 6p": 2, "the rest": 5}}, "ground_state": {"method": "r²SCAN+U", "program": "dft", "energy_above_hull_meV_per_atom": 104, "magnetic_order": "antiferromagnetic"}, "notes_on_the_results": {"notes": ["The remaining notes are on the crystal's structure and ground state.", "The ground state's moments on plutonium are the spins alone, without the orbital moments that spin–orbit coupling brings. The real moments on plutonium, and their order, may be quite different, or they may vanish.", "The electrons with a U may settle in several states, and this is the lowest that a search found in this cell."]}, "run_times": {"this_property": ["r²SCAN+U single point with density of states (20 atoms, 75 k-points, 726-point k-mesh for the density of states, spin-polarised): 4.5 min on 16 vCPUs (Intel Xeon)."]}}